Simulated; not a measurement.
{"formula": "Hg4Te3S", "space_group": "P-4m2", "property": "surface energy and work function", "of": {"face": "(0 0 1)", "terminations": ["half a plane of Hg, with S at 1.31 Å beneath it as cut", "half a plane of Hg, with Te at 1.66 Å, Hg at 3.33 Å, Te at 5.01 Å, Hg at 6.69 Å and Te at 8.36 Å beneath it as cut"]}, "method": {"name": "r²SCAN+rVV10 on a slab", "program": "dft", "known_error": "In our r²SCAN tests, work functions were 0.2 eV too low on average and up to 0.7 (37 faces of 16 crystals), and five elements' mean surface energies within 21% of measurement; compounds' are untested."}, "notes": ["The surface stress is rough: in our test on one face of a metal, it went from 0.8 to 1.9 N/m with the mesh and the thickness.", "The cut leaves half of one plane on each side, and a face that ends in a whole plane can have very different values.", "The cut breaks 4.9 Hg–S (2.61 Å) and 4.9 Hg–Te (2.81 Å) bonds per nm², for the two new faces together.", "The slab's two sides differ, so its energy and stress are their means, and any pair of numbers is in the order of the terminations.", "The slab is bare and stoichiometric. A learned potential (PET-OMat) chose its cut and starting positions, from which r²SCAN+rVV10 relaxed it, with its middle held. A reconstruction may have been missed, and no other thickness was tried.", "The values leave out spin–orbit coupling."], "caution": "Some of these results are doubtful; see the notes after them.", "structure": {"cell": {"a": 4.521, "c": 12.639}, "sites": [["Hg", "2g", 0, 0.5, 0.1328], ["Hg", "2g", 0, 0.5, 0.6036], ["Te", "1a", 0, 0, 0], ["Te", "2f", 0.5, 0.5, 0.2648], ["S", "1d", 0, 0, 0.5]], "relaxed_in": "r²SCAN+rVV10", "starting_structure": "a calculated one, made by putting other elements into a structure from the Materials Project or the Crystallography Open Database and relaxing it with the learned potential PET-OMat", "slab": {"atoms": 16, "thickness_A": 12.6, "surface_cell": {"a": 6.39, "b": 6.39, "gamma": 90.0}}}, "values": {"mean_surface_energy_J_per_m2": 0.24, "work_function_eV": null, "mean_tensile_surface_stress_averaged_over_directions_N_per_m": 0.1, "outer_atoms_move_out_from_slab_middle_A": [{"Hg": -1.08}, {"Hg": -1.43}]}, "ground_state": {"method": "r²SCAN+rVV10", "program": "dft", "energy_above_hull_meV_per_atom": 30, "magnetic_order": "none"}, "notes_on_the_results": {"notes": ["The crystal has next to no gap, but the slab has one of 0.76 eV, and its Fermi level is taken at the middle of that. So its levels are unreliable, and aren't given as values.", "Relaxing moves Hg atoms by up to 1.4 Å, so the values are of a face that has rearranged, and may no longer end as it was cut.", "The atoms of so soft a crystal can stay where the learned potential left them, with forces under the limit, so the outer atoms' moves are unsure.", "Another cut of this face gives 0.23 J/m², as the mean of its two sides.", "The remaining notes are on the crystal's structure and ground state.", "The ground state's bands, in r²SCAN+rVV10, touch or overlap only slightly, and that functional can close a real gap."]}, "run_times": {"this_property": ["The learned potential PET-OMat, first guess at the structure, which DFT may not use (8 atoms): 12 s on 4 vCPUs (AMD EPYC).", "The learned potential PET-OMat, screening and relaxations of candidate slabs, 3 runs (at most 112 atoms): from 23 s (1 face) to 4.0 min (14 faces) on 16 vCPUs (AMD EPYC), summing to 5.3 min.", "r²SCAN+rVV10 relaxation in a fixed cell, 5 runs (cell with vacuum): from 30 s (16 atoms, 36 k-points, 5 steps) to 2.2 min (32 atoms, 18 k-points, 8 steps) on 16 vCPUs (AMD EPYC), summing to 6.0 min.", "r²SCAN+rVV10 single point, 8 runs: from 25 s (16 atoms, 81 k-points, cell with vacuum) to 93 s (24 atoms, 60 k-points, cell with vacuum) on 16 vCPUs (AMD EPYC), summing to 6.8 min.", "r²SCAN+rVV10 single point with band energies, 4 runs (cell with vacuum): from 36 s (16 atoms, 81 k-points, bands at 13 k-points) to 1.8 min (24 atoms, 60 k-points, bands at 18 k-points) on 16 vCPUs (AMD EPYC), summing to 4.5 min.", "Together these used 6.1 vCPU-hours.", "These runs were for 5 cuts of its faces together."]}}